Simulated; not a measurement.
{"formula": "RbUO3", "space_group": "Pm-3m", "property": "magnetic ordering temperature, exchange couplings and magnons", "method": {"name": "r²SCAN+U (U = 1 eV on uranium) fit to collinear orders' energies, with a classical Monte Carlo", "program": "The DFT code and UppASD 6.0.2", "known_error": "Our tests had too few crystals with such spins to give its error."}, "notes": ["The couplings are from the energies of collinear orders, with the relaxed crystal held. 14 runs were made, in cells of up to 20 atoms. The k-meshes have 30 to 64 points.", "The Curie–Weiss temperature is much rougher than an ordering temperature, and can have the wrong sign where couplings compete.", "With the same couplings, quantum spins S would have mean-field and Curie–Weiss temperatures (S + 1)/S times as large as these classical ones.", "With a U the couplings and magnons may still be too strong. Classical spins order too low, which can hide that in the temperature.", "The remaining notes are on the crystal's structure and ground state.", "The ground state's moments on uranium are the spins alone, without the orbital moments that spin–orbit coupling brings. The real moments on uranium, and their order, may be quite different, or they may vanish.", "In our tests on UO₂, CeO₂ and CeF₃, the gap in r²SCAN+U was about 1 to 3 eV too narrow (against the measured gaps in Chen and Kaltsoyannis, J. Phys. Chem. C 126, 11426, 2022; Lukens et al., Chemical Science, 2023; and Itoh et al., Journal of Luminescence, 2009).", "With spin–orbit coupling a gap in r²SCAN+U is usually too narrow, so it needn't be nearer the real one than the gap without.", "r²SCAN+U can choose the wrong magnetic order, or give one to a crystal that really has none."], "caution": "Some of these results are doubtful; see the notes after them.", "structure": {"cell": {"a": 4.336}, "sites": [["Rb", "1a", 0, 0, 0], ["U", "1b", 0.5, 0.5, 0.5], ["O", "3c", 0, 0.5, 0.5]], "relaxed_in": "r²SCAN+U (U = 1 eV on uranium)", "starting_structure": "a measured one from the Crystallography Open Database"}, "values": {"neel_temperature_K": null}, "measured": ["The measured magnetic order is antiferromagnetic, in a G-type pattern, by neutron diffraction, on a powder (Berghe et al., Journal of Solid State Chemistry, 2004).", "A real order can be non-collinear, or repeat over a longer distance than any of the few arrangements that are calculated."], "ground_state": {"method": "r²SCAN+U", "program": "dft", "energy_above_hull_meV_per_atom": 0, "magnetic_order": "antiferromagnetic"}, "notes_on_the_results": {"notes": ["Because of the f moments of U, none of the figures below is given as a value.", "They are fitted to E = −Σ J e·e over pairs of unit vectors, so a positive J favours parallel spins. There are 4 couplings, out to 8.7 Å, which take in those of longer bonds. The fit misses the energies by 0.00 meV per spin, where those energies span 16 meV per spin. The spins are U 1.0 μB, by the orders' net moments. Spin–orbit coupling is left out, and the functional describes the f moments of U badly, so what follows may be far from the truth.", "The chief couplings in meV, each with the first atom's number of such neighbours and how their spins lie: U–U −2.61 (6 at 4.34 Å, opposed), 0.00 (12 at 6.13 Å, parallel), −0.01 (8 at 7.51 Å, opposed), −0.01 (6 at 8.67 Å, parallel).", "All of one atom's couplings add up to: U +15.7 meV. In such a sum each counts as positive where it favours this order. In the model, parallel spins lie 16 meV per spin above this order, with the structure held.", "In the model this order is stable against every small turn, so no spiral, canting or other order lies lower.", "In a classical Monte Carlo (UppASD) it orders at 44 K, against 61 K in mean field. The Curie–Weiss temperature is −61 K.", "Magnons, by UppASD's linear spin-wave theory without anisotropy: their band is 31 meV wide, and long waves travel at 12 km/s."]}, "run_times": {"this_property": ["r²SCAN+U single point, 14 runs (spin-polarised): from 13 s (10 atoms, 4×4×4 k-mesh) to 55 s (20 atoms, 36 k-points) on 4 vCPUs (AMD EPYC), summing to 7.4 min.", "UppASD, classical Heisenberg Monte Carlo temperature scan with the model's ground state and spin waves (2 spins and 32 couplings per cell, supercells of some thousands of spins): 22 s on 16 vCPUs (AMD EPYC).", "Together these used 35 vCPU-minutes."]}}